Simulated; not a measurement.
{"formula": "NiAlW2O8", "space_group": "P1", "property": "relaxed structure and formation energy", "method": {"name": "r²SCAN+U (U = 2.4 eV on Ni and 3 eV on W)", "program": "dft", "known_error": "On oxides and halides with a U in our tests, it missed measured formation enthalpies by 0.03 eV per atom and volumes by 1% on average. Its competing phases and elements may have used one too. Put on one zero, their energies agreed within 0.13 meV per atom in nine of ten, but about one magnetic run in fifty ended in another state."}, "notes": ["DFT took every step of the relaxation. No distortion of lower symmetry was looked for, except any that an order of spins or orbitals brings, so the crystal may be unstable against one.", "The values with spin–orbit coupling rest on a further run, with no atom moved and the spins started along c. All the others leave it out.", "The hull is built from a list of measured and predicted phases of these elements, in the same method. Most of those were relaxed by a learned potential and then loosely by DFT, which in a few left the potential's cell as it was.", "The energies of the metals with a U, and of O₂, F₂ and Cl₂, each have a shift that is fitted to measured formation enthalpies.", "A label such as Ni1 counts that element's sites, in the structure's order.", "The formation energy is relative to Ni's fitted energy, fcc Al, W's fitted energy and O₂'s fitted energy.", "Its gap is called direct or indirect in the zone of the magnetic cell, which is twice as large as the crystal's primitive cell and folds its bands.", "The formation energy isn't corrected for spin–orbit coupling.", "The gap in r²SCAN+U may be too narrow, but a U on Mo or W can also open a gap in a crystal that is really a metal.", "The magnetic orders were compared without spin–orbit coupling, which is strong on W, and can change which is lowest.", "r²SCAN+U can choose the wrong magnetic order, or give one to a crystal that really has none."], "caution": "Some of these results are doubtful; see the notes after them.", "values": {"formation_energy_eV_per_atom": -2.258, "energy_above_hull_meV_per_atom": 48, "band_gap_eV": 1.41, "gap_is_direct": false, "least_direct_gap_eV": 1.44, "density_g_per_cm3": 7.79, "volume_Å3_per_atom": 10.33, "magnetic_order": "antiferromagnetic", "kind_of_order_is_decided_in_this_method": true, "net_moment_μB_per_formula_unit": 0.0, "band_gap_with_spin_orbit_eV": 1.3, "dimensions_of_bonding": 3, "is_polar": true, "nearest_neighbours_Å": {"W–O": 1.81, "Al–O": 1.85, "Ni–O": 1.97}, "neighbours": {"Ni1 and Ni2": "6 O at 1.97 to 2.10 Å [NiO₆ octahedron, angles 78 to 99°]", "Al1 and Al2": "6 O at 1.85 to 1.99 Å [AlO₆ octahedron, angles 82 to 101°]", "W1 and W4": "6 O at 1.82 to 2.11 Å [WO₆ octahedron, uneven bonds, angles 79 to 102°]", "W2 and W3": "6 O at 1.81 to 2.12 Å [WO₆ octahedron, uneven bonds, angles 75 to 105°]", "O1, O4, O5, O8, O9, O11, O13 and O16": "1 W at 1.81 to 1.91 Å, 1 Al at 1.85 to 1.99 Å and 1 Ni at 2.00 to 2.10 Å", "O2, O7, O10 and O15": "1 Al at 1.89 to 1.97 Å and 2 W at 1.95 to 2.12 Å", "O3, O6 and O14": "2 W at 1.90 to 2.10 Å and 1 Ni at 1.97 to 2.04 Å", "O12": "2 W at 1.86 and 2.12 Å and 1 Ni at 2.05 Å"}, "shortest_distances_of_other_pairs_Å": {"Ni–Al": 2.96, "W–W": 3.09, "Ni–W": 3.42, "Al–W": 3.44}, "lowest_mixture_of_other_formulas": [{"formula": "AlWO4", "space_group": "C2/m", "share_of_atoms": 0.5, "formation_energy_eV_per_atom": -2.673, "structure_is_from": "the Materials Project"}, {"formula": "NiWO4", "space_group": "P2/c", "share_of_atoms": 0.5, "formation_energy_eV_per_atom": -1.94, "structure_is_from": "the Materials Project"}], "energy_above_that_mixture_meV_per_atom": 48}, "structure": {"cell": {"a": 4.973, "b": 5.528, "c": 9.017, "alpha": 90.27, "beta": 90.61, "gamma": 90.8}, "sites": [["Ni", "1a", 0, 0, 0], ["Ni", "1a", 0.4987, 0.2886, 0.5006], ["Al", "1a", 0.001, 0.9857, 0.5008], ["Al", "1a", 0.4979, 0.3006, 0.0016], ["W", "1a", 0.0055, 0.4792, 0.7511], ["W", "1a", 0.5061, 0.8215, 0.7479], ["W", "1a", 0.5122, 0.8234, 0.2457], ["W", "1a", 0.9971, 0.4794, 0.2527], ["O", "1a", 0.14, 0.2571, 0.3775], ["O", "1a", 0.1542, 0.7675, 0.3598], ["O", "1a", 0.1593, 0.7628, 0.8564], ["O", "1a", 0.1753, 0.2831, 0.8839], ["O", "1a", 0.3181, 0.0172, 0.6082], ["O", "1a", 0.319, 0.5319, 0.6371], ["O", "1a", 0.3287, 0.5303, 0.1355], ["O", "1a", 0.3502, 0.0456, 0.1134], ["O", "1a", 0.6383, 0.0402, 0.881], ["O", "1a", 0.6739, 0.5231, 0.8617], ["O", "1a", 0.6765, 0.0114, 0.3879], ["O", "1a", 0.6838, 0.5276, 0.3601], ["O", "1a", 0.824, 0.2871, 0.1126], ["O", "1a", 0.8262, 0.7621, 0.1309], ["O", "1a", 0.8306, 0.7609, 0.6277], ["O", "1a", 0.8577, 0.258, 0.6189]], "relaxed_in": "r²SCAN+U (U = 2.4 eV on Ni and 3 eV on W)", "before_relaxation": {"source": "a calculated one from the Materials Project", "space_group": "P1", "cell": {"a": 5.06, "b": 5.608, "c": 9.141, "alpha": 90.02, "beta": 90.89, "gamma": 90.76}, "sites": [["Ni", "1a", 0, 0, 0], ["Ni", "1a", 0.4984, 0.2885, 0.5], ["Al", "1a", 0.0011, 0.9897, 0.5008], ["Al", "1a", 0.4974, 0.2927, 0.0013], ["W", "1a", 0.004, 0.4821, 0.7509], ["W", "1a", 0.5035, 0.818, 0.7477], ["W", "1a", 0.5098, 0.8195, 0.2484], ["W", "1a", 0.9971, 0.482, 0.2501], ["O", "1a", 0.1385, 0.2563, 0.3779], ["O", "1a", 0.1557, 0.7665, 0.3617], ["O", "1a", 0.1595, 0.7621, 0.8583], ["O", "1a", 0.1761, 0.2818, 0.8848], ["O", "1a", 0.3165, 0.0186, 0.6068], ["O", "1a", 0.3207, 0.5323, 0.6369], ["O", "1a", 0.3282, 0.5288, 0.1351], ["O", "1a", 0.3483, 0.0457, 0.1137], ["O", "1a", 0.6401, 0.0402, 0.8819], ["O", "1a", 0.6732, 0.5214, 0.8621], ["O", "1a", 0.6787, 0.0132, 0.3897], ["O", "1a", 0.6812, 0.5271, 0.3602], ["O", "1a", 0.8217, 0.2832, 0.1122], ["O", "1a", 0.828, 0.7596, 0.1319], ["O", "1a", 0.833, 0.7618, 0.6285], ["O", "1a", 0.8574, 0.257, 0.6191]]}}, "notes_on_the_results": {"notes": ["Through its 6 O, each Ni shares edges with 2 Al, and corners with 8 W. Through its 6 O, each Al shares edges with 2 Ni, and corners with 8 W. Through its 6 O, each W shares edges with 2 W, and corners with 4 Ni and 4 Al.", "Another structure of this formula, one from the Materials Project in space group P-1, lies 145 meV per atom above the crystal.", "Occupations of the d shells' natural orbitals, out of 1 for each spin, with U = 2.4 eV on Ni and 3 eV on W: Ni1, majority 1.00 × 3, 0.99 × 2 and minority 0.99 × 3, 0.16, 0.14; Ni2, majority 1.00 × 3, 0.99 × 2 and minority 0.99 × 3, 0.17, 0.13; W1, majority 0.40, 0.39, 0.36, 0.33, 0.30 and minority 0.40, 0.39, 0.35, 0.31, 0.29; W2, majority 0.96, 0.38, 0.35, 0.31, 0.27 and minority 0.36, 0.34, 0.28, 0.26, 0.19. Other sites are left out.", "The electrons with a U may settle in several states, and this is the lowest that a search found in this cell.", "Its band edges weren't searched for again with spin–orbit coupling, so its gap with that may be too wide."]}, "run_times": {"relaxation_and_ground_state": ["The learned potential PET-OMat, first guess at the structure, which DFT may not use (24 atoms): 12 s on 4 vCPUs (AMD EPYC).", "r²SCAN+U single point, 9 runs (24 atoms): from 21 s (36 k-points, light settings) to 56 s (36 k-points, spin-polarised) on 4 vCPUs, summing to 6.2 min.", "r²SCAN+U single point, 72 runs (spin-polarised): from 11 s (24 atoms, 36 k-points, light settings) to 3.9 min (48 atoms, 96 k-points) on 16 vCPUs (AMD EPYC), summing to 51 min.", "r²SCAN+U search for the lowest filling of the orbitals, 2 runs (24 atoms, 12 k-points, spin-polarised, light settings): 2.7 to 5.5 min each on 4 vCPUs.", "r²SCAN+U search for the lowest filling of the orbitals, 2 runs (48 atoms, 8 k-points, spin-polarised, light settings): 40 to 41 s each on 16 vCPUs (AMD EPYC).", "r²SCAN+U relaxation, 9 runs: from 28 s (24 atoms, 150 k-points, 7 steps) to 3.5 min (48 atoms, 24 k-points, spin-polarised, 12 steps) on 16 vCPUs, summing to 13 min.", "r²SCAN+U relaxation, 3 runs (24 atoms): from 60 s (36 k-points, 11 steps) to 2.2 min (36 k-points, spin-polarised, 12 steps) on 4 vCPUs, summing to 4.4 min.", "r²SCAN+U relaxation (24 atoms, 36 k-points, spin-polarised, 11 steps): 8 s on one H100 GPU.", "r²SCAN+U single point with band energies, 4 runs (48 atoms, spin-polarised): from 35 s (16 k-points, bands at 12 k-points) to 5.0 min (96 k-points, bands at 82 k-points) on 16 vCPUs (AMD EPYC), summing to 13 min.", "r²SCAN+U+SOC single point with band energies (48 atoms, 16 k-points, bands at 12 k-points): 16 min on 16 vCPUs (AMD EPYC).", "Together these used 27 vCPU-hours and 8 s of an H100."]}}